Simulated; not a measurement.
{"property": "formation energy and charge levels of a defect in a 2D semiconductor or insulator", "host": "monolayer WSSe (Janus 2H)", "formula": "WSSe", "defect": "an adatom of In on the Se face", "symbol": "In_ad", "series": ["Adatoms on the Se face, in monolayer WSSe, with what is put in changing", "Monolayers with In as an adatom, with the host changing"], "method": "Plane-wave PAW DFT in our DFT code, on a free-standing monolayer that repeats only in its plane, with no symmetry and no vibrations. r²SCAN+rVV10 made 74 rough relaxations in a cell of 48 sites at one k-point, from different sites, remade bonds, random moves and net spins, and from the lowest neutral shapes among 120 relaxations in a learned potential. The search had no starts from the learned potential PET-MAD. In 3,051 other cases its starts gave a neutral form over 0.1 eV (4% of a typical gap) below the other first starts' in 1.0%, and such a form of another defect in 2.4%. That test covered only neutral states. r²SCAN+rVV10 relaxed the lowest few at each charge in the main cell of 108 sites at Γ, and HSE06, which has no dispersion here, relaxed the lowest few of those, and each charge's shape at the next. r²SCAN+rVV10 also tried HSE06's lowest. rev-vdW-DF2 relaxed only r²SCAN+rVV10's lowest, or failing that HSE06's. Each of these three functionals has its own lattice, which is held. Forces were brought under 0.025 eV/Å. The charges from −2 to +2 were tried. The screened hybrid is a single point on HSE06's structure. It is r²SCAN with a share of exact exchange that follows the sheet's calculated screening, from 7% at short range to 100% at long range. Spin–orbit coupling is only in the values that name it, which are single points with any moment along the normal. Each listed charge's lowest state in the main cell was tested by our DFT code's search for lower electronic states. A charged cell is corrected to a lone defect by our own form of the dielectric-slab correction (after Komsa and others, Phys. Rev. X 4, 031044), with r²SCAN+rVV10's static polarisabilities and the far atoms' potentials.", "lab_check_and_known_error": "This kind missed its lab check for levels, sites and ionisation energies, and passed it for the type of doping. The levels were measured by tunnelling in Mo and W dichalcogenides on substrates, while these sheets are free, and are themselves uncertain by 0.1 to 0.35 eV. With spin–orbit shifts added, HSE06's one-electron levels missed 21 measured depths by 0.30 eV on average (14% of the gap, against a mark of 10%), mostly by being shallower, and ordered 87% of clearly different pairs rightly. Its charge transition levels missed 12 by 0.29 eV (15%), the screened hybrid's by 0.27 (14%), and both ordered only 55% rightly. HSE06 had the measured type of doping in 24 of 26 cases, and the site, shape or spin in 10 of 14, some of them measured on thicker crystals, and two hosts' ionisation energies missed by 3% on average. Before doubtful measurements were set aside those were 25 of 29, 10 of 15 and, for three hosts, 6%. No formation energy was checked against a measurement. In r²SCAN+rVV10, and mostly in Mo and W dichalcogenides, a cell about twice as large moved formation energies and levels by 0.02 eV on average (under 1% of the mean energy or gap), though a shallow carrier's can move by 0.2. In that functional VASP repeated 49 formation energies to 0.02 eV on average (0.7% of their mean size), and 99 levels to under 0.01 eV (0.3% of the gap). In 59 cases from across this kind, a search with three times the starts found an HSE06 state that was over 0.1 eV lower (4% of a typical gap) at 10 of 195 charges, by up to 0.85 eV, though at none in a Mo or W dichalcogenide.", "definitions": "A defect counts as named while its guests stay near their sites and no other atom leaves its own by most of a bond. Other defects of the same atoms, such as swaps, weren't searched in full. Charge transition levels are thermodynamic, between the lowest shapes and spins found at each charge, and include the weakly screened energy of charging a sheet in vacuum. Of the band gaps, only the screened hybrid's and G₀W₀'s have that energy too, so a level just beyond another method's edge (a negative depth) can be inside a free sheet's gap. The screened hybrid's depths can be a few tenths of an eV too large, as its gap is mostly wider than G₀W₀'s and lacks spin–orbit coupling. A substrate or a dielectric would narrow the gap, and make donors and acceptors shallower. A carrier spreads over the cell if its mean weight on the outer half of the atoms is over 60% of that on all. A charge that is only such a carrier isn't counted, and a method that doesn't hold a charge has no value for its levels. A defect that is positive at mid-gap acts as a donor, and one that is negative as an acceptor, while a neutral one may still be a deep trap. There two charges are given where a level lies within 0.1 eV, and a neutral defect's spread carrier counts as given up. The screening length is 2π times the in-plane polarisability. One-electron levels are Kohn–Sham eigenvalues above that method's valence band, aligned by the far atoms with no charge correction. They're among the ten bands on either side of the last filled one, less those that spread over the cell. Without spin or spin–orbit coupling each holds two electrons. HSE06's solid reservoirs have r²SCAN+rVV10's cells, which are scaled to its own minimum unless they hold layers, chains or molecules. In a limit that is rich in one of the host's elements, the monolayer sets the other's, and no further compound is considered. A method in which the monolayer is unstable against its elements has no such limits. Heights count from the bent sheet, and nearest atoms are in Å from the defect's middle, with z along the normal. Moments are Hirshfeld's. A small v is a vacancy.", "notes": ["In_ad(-1) has another spin within 0.05 eV in HSE06, so its spin is undecided.", "At the charge +2, r²SCAN+rVV10 didn't hold a further hole at the defect.", "At the charge -2, HSE06 didn't hold a further electron at the defect."], "host_values": {"vacuum": "Energies count from the mean of the two faces' vacuum levels. In HSE06 that of the S face, at positive z, lies 0.74 eV above the Se face's.", "lattice_constants_Å": {"HSE06": [3.222], "r²SCAN+rVV10": [3.234], "rev-vdW-DF2": [3.238]}, "bonds_in_HSE06_Å": {"W–S": [2.41], "W–Se": [2.52]}, "band_gap_eV": {"HSE06": 2.24, "screened hybrid": 2.76, "r²SCAN+rVV10": 1.85, "rev-vdW-DF2": 1.74, "r²SCAN+rVV10 with spin–orbit coupling": 1.58, "G₀W₀ from r²SCAN, on HSE06's structure": 2.54}, "valence_band_from_the_vacuum_eV": {"HSE06": -5.82, "screened hybrid": -6.12, "r²SCAN+rVV10": -5.67, "rev-vdW-DF2": -5.64, "r²SCAN+rVV10 with spin–orbit coupling": -5.43}, "static_screening_length_in_r²SCAN+rVV10_Å": 41.2, "formation_energy_eV_per_formula_unit": {"HSE06": -2.31, "r²SCAN+rVV10": -2.05, "rev-vdW-DF2": -1.95}}, "formation_energy_when_neutral_eV": {"from solid In (I4/mmm)": {"HSE06": 1.82, "r²SCAN+rVV10": 1.79, "rev-vdW-DF2": 1.54}}, "energy_released_as_the_free_neutral_atom_joins_the_sheet_eV": {"HSE06": 0.49, "r²SCAN+rVV10": 0.86, "rev-vdW-DF2": 0.89}, "charge_with_the_Fermi_level_at_mid_gap": {"HSE06": "+1", "screened hybrid": "+1", "r²SCAN+rVV10": "+1", "rev-vdW-DF2": "+1"}, "charges_stable_within_the_gap": {"HSE06": [1, 0], "screened hybrid": [1, 0]}, "charge_transition_levels": [{"transition": "(+1/0)", "from_the_vacuum_eV": {"HSE06": -4.33, "screened hybrid": -4.4, "r²SCAN+rVV10": -4.43, "rev-vdW-DF2": -4.59, "r²SCAN+rVV10 with spin–orbit coupling": -4.46}, "above_the_valence_band_eV": {"HSE06": 1.49, "screened hybrid": 1.71, "r²SCAN+rVV10": 1.24, "rev-vdW-DF2": 1.05, "r²SCAN+rVV10 with spin–orbit coupling": 0.97}, "below_the_conduction_band_eV": {"HSE06": 0.75, "screened hybrid": 1.05, "r²SCAN+rVV10": 0.61, "rev-vdW-DF2": 0.7, "r²SCAN+rVV10 with spin–orbit coupling": 0.61}}, {"transition": "(0/-1)", "caution": "Some of these results are doubtful; see the notes after them.", "from_the_vacuum_eV": {"HSE06": -3.29, "screened hybrid": -3.35, "r²SCAN+rVV10": -3.48, "rev-vdW-DF2": -3.62, "r²SCAN+rVV10 with spin–orbit coupling": -3.51}, "above_the_valence_band_eV": {"HSE06": 2.52, "screened hybrid": 2.77, "r²SCAN+rVV10": 2.19, "rev-vdW-DF2": 2.02, "r²SCAN+rVV10 with spin–orbit coupling": 1.91}, "below_the_conduction_band_eV": {"HSE06": -0.28, "screened hybrid": 0.0, "r²SCAN+rVV10": -0.34, "rev-vdW-DF2": -0.28, "r²SCAN+rVV10 with spin–orbit coupling": -0.33}, "notes_on_the_results": {"caution": ["The defect overlaps its images, so this value depends on the cell's size. In r²SCAN+rVV10 it moves by +0.14 eV from Γ to the zone's boundary."]}}], "agreement_of_the_methods": "HSE06, r²SCAN+rVV10 and rev-vdW-DF2 agree on the sign of the formation energy from the elements, and span 0.28 eV, or 15% of the largest. HSE06, screened hybrid, r²SCAN+rVV10 and rev-vdW-DF2 agree on its charge at mid-gap. From the vacuum, the 4 functionals' (+1/0) levels span 0.26 eV, or 12% of HSE06's gap. From the vacuum, the 4 functionals' (0/-1) levels span 0.33 eV, or 15% of HSE06's gap.", "states": [{"charge": 1, "method": "HSE06", "net_spin_μB": 0, "structure": "One In lies 2.44 Å beyond the sheet's outer plane of atoms, in line with a site of W along the normal, with 3 Se at 3.09 Å.", "Bader_charges_e": ["In +0.75"], "one_electron_levels_in_the_gap_eV": {"HSE06": ["2.07 (×3): empty, 37% on W, 27% on In, 25% on Se, 10% on S"], "r²SCAN+rVV10 with spin–orbit coupling": ["1.36 (×2): empty", "1.50 (×4): empty"]}, "charge_correction_eV": 0.96, "nearest_atoms": ["In 0.00 0.00 -4.07", "Se 1.63 -0.94 -1.62", "Se -1.64 -0.94 -1.62", "Se 0.00 1.89 -1.62", "W 0.00 0.00 0.05"], "next_states_found": [{"higher_by_eV": {"HSE06": 0.11}, "net_spin_μB": 0, "structure": "One In lies 2.53 Å beyond the sheet's outer plane of atoms, in a hollow, with 3 Se at 3.15 Å."}]}, {"charge": 0, "method": "HSE06", "net_spin_μB": 1, "structure": "One In lies 2.58 Å beyond the sheet's outer plane of atoms, bridging two atoms, with 2 Se at 3.04 Å.", "largest_moments_μB": ["In 0.42", "W 0.08", "W 0.05", "W 0.05"], "Bader_charges_e": ["In +0.40"], "one_electron_levels_in_the_gap_eV": {"HSE06": ["1.75: up, filled, 41% on In, 27% on W, 24% on Se, 7% on S"], "r²SCAN+rVV10 with spin–orbit coupling": ["1.29: filled", "1.54: empty"]}, "nearest_atoms": ["In 0.00 0.00 -4.20", "Se -0.87 -1.36 -1.62", "Se 0.75 1.44 -1.62", "Se 2.36 -1.36 -1.63", "Se -2.48 1.43 -1.63"]}, {"charge": -1, "method": "HSE06", "net_spin_μB": 2, "structure": "One In lies 2.61 Å beyond the sheet's outer plane of atoms, bridging two atoms, with 2 Se at 3.04 Å.", "largest_moments_μB": ["In 0.59", "W 0.25", "W 0.12", "W 0.12", "W 0.08", "W 0.08", "Se 0.07"], "Bader_charges_e": ["In +0.24"], "one_electron_levels_in_the_gap_eV": {"HSE06": ["1.86: up, filled, 36% on In, 30% on W, 25% on Se, 8% on S", "1.98: up, filled, 45% on W, 23% on Se, 20% on In, 12% on S"], "r²SCAN+rVV10 with spin–orbit coupling": ["1.31: filled", "1.49: filled"]}, "charge_correction_eV": 0.79, "nearest_atoms": ["In 0.00 0.00 -4.23", "Se -1.58 0.02 -1.65", "Se 1.60 0.02 -1.65", "Se 0.01 -2.76 -1.65", "Se 0.01 2.80 -1.64"], "next_states_found": [{"higher_by_eV": {"HSE06": 0.0}, "net_spin_μB": 0, "structure": "One In lies 2.46 Å beyond the sheet's outer plane of atoms, bridging two atoms, with 2 Se at 2.93 Å."}]}], "run_times": ["r²SCAN+rVV10 single point in our DFT code (48 atoms): 16 s on 4 vCPUs (AMD EPYC).", "r²SCAN+rVV10 rough relaxations of the search, up to eight in turn, in our DFT code, 17 runs (49 atoms): 56 to 11,805 s each on 4 vCPUs (AMD EPYC 9755).", "relaxations with a learned potential, and not DFT (49 atoms): 7 s on one shared H100.", "r²SCAN+rVV10 single point in our DFT code, 5 runs (108 to 109 atoms): 33 to 172 s each on 16 vCPUs (AMD EPYC, AMD EPYC 9755).", "r²SCAN+rVV10 relaxation in our DFT code, 11 runs (109 atoms): 83 to 1,514 s each on 16 vCPUs (AMD EPYC 9755).", "HSE06 single point in our DFT code (108 atoms): 14 s on one H200.", "HSE06 relaxation in our DFT code, 8 runs (109 atoms): 12 to 71 s each on one H100.", "HSE06 search for a lower electronic state in our DFT code, 4 runs (109 atoms): 37 to 91 s each on one H100.", "r²SCAN+rVV10 search for a lower electronic state in our DFT code, 4 runs (109 atoms): 437 to 1,115 s each on 16 vCPUs (AMD EPYC 9755).", "screened hybrid single point in our DFT code (108 atoms): 34 s on one H200.", "screened hybrid single point with a search for a lower electronic state in our DFT code, 3 runs (109 atoms): 39 to 145 s each on one H100.", "rev-vdW-DF2 single point in our DFT code (108 atoms): 26 s on 16 vCPUs (AMD EPYC).", "rev-vdW-DF2 relaxation with a search for a lower electronic state in our DFT code, 3 runs (109 atoms): 103 to 621 s each on 16 vCPUs (AMD EPYC 9755, Intel Xeon 6975P-C).", "r²SCAN+rVV10 spin–orbit single point in our DFT code (108 atoms): 15 s on one H200.", "r²SCAN+rVV10 spin–orbit single point with a search for a lower electronic state in our DFT code, 3 runs (109 atoms): 24 to 42 s each on one H100."]}